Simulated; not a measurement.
{"title": "Selective deposition: a molecule's loss from a full layer of AcOH [acetic acid] on amorphous Si₃N₄ with 4.3 NH₂ and 4.3 NH per nm², by H₂ [hydrogen]", "notation": "A star marks what is bound to the surface. Where an atom or a bond is called the face's, it may be the layer's.", "scope": "Only a few sorts of loss were searched, and “the by-product” is whatever leaves the layer. No other isomer of what leaves was searched.", "series": [{"series": "Selective deposition: a molecule's loss from a layer of AcOH [acetic acid] on each surface, by H₂ [hydrogen]", "what_changes": "the surface"}, {"series": "Selective deposition: a molecule's loss from a layer of each inhibitor on amorphous Si₃N₄ with 4.3 NH₂ and 4.3 NH per nm², by H₂ [hydrogen]", "what_changes": "the inhibitor"}, {"series": "Selective deposition: a molecule's loss from a layer of AcOH [acetic acid] on amorphous Si₃N₄ with 4.3 NH₂ and 4.3 NH per nm², by each co-reactant", "what_changes": "the co-reactant"}], "method": {"slab": "The slab was cut from a glass that learned NEP potentials quenched from the melt, and that r²SCAN+rVV10 relaxed to zero stress. Its lower part is held, and the cut bonds there are capped with H. The learned PET-MAD-S 1.6 annealed both the glass and the slab's top, and r²SCAN+rVV10 then chose among several forms. It carries a layer of C₂H₃O₂ from AcOH, held by O–Si bonds, in place of some of the face's NH₂ (AcOH + NH₂* → C₂H₃O₂* + NH₃), with 5 in the cell, or 4.3 per nm². Learned potentials proposed that packing, and it's full by our own criterion. For each sort of loss up to three molecules were tried, from the half that the potential finds better held (or the nearest pairs, for a disulfide), and the easiest is given. A weaker one may go sooner, and the last ones later. For this record DFT relaxed all but the 39 held atoms of the slab's 125 (Si₃₁C₁₀H₃₃N₄₁O₁₀), in a periodic cell of 10.73 by 10.87 Å at 87° (1.16 nm²) that is 27.5 Å high.", "dft": "Plane-wave PAW DFT, with a cutoff of 540 eV (around which the plane waves fade out), the Γ point alone, Gaussian smearing of 0.01 eV and a dipole correction. Each gas is one molecule in a box, at the same cutoff. Structures were converged on r²SCAN+rVV10's own forces, to 0.03 eV/Å unless a doubt says otherwise, by our optimiser, in which a learned potential only chooses the next point. Each energy is then a single point with a search for lower electronic states, magnetic ones included. The values in HSE06-D3(BJ), optB88-vdW, rev-vdW-DF2 and ωB97M-V are such single points on r²SCAN+rVV10's structures, and not those methods' own minima or saddles.", "search_for_poses": "The bound state is the lowest unreacted one that the searches for reactions met, so only places near the reacting sites were tried.", "search_for_reactions": "The sorts of reaction were chosen by rule, from the molecule's groups and the face's sites. Each was searched with the potential PET-MAD (PET-MAD-S 1.6, learned from r²SCAN without spin), with D3(BJ) added, from many docked starts at a few sites of each kind, by climbing from half-made bonds and by driving them. DFT followed the likeliest paths of the likeliest sorts, going by their tops and by how firmly their products are held. A product is its own path's, and a lower one may lie at another site. A saddle has a negative curvature in DFT, and was followed down on both sides. No barrier was searched for between the gas, the bound state and a path's own start. A lower path, or another reaction altogether, may exist.", "warnings": "The optimiser's points go through the program's interface for dynamics, which can warn of a trajectory's energy whenever the search jumps to an unrelated structure. A real change of electronic state at a given structure shows against its single point, and is then listed as a doubt.", "states": "All of these are r²SCAN+rVV10's, unless a key names another method. An atom's number is its place in the cell, and a bonded neighbour is any atom within about 1.3 times the sum of the covalent radii, which at a saddle can be a mere contact. Energies count from the surface before the step, with any arriving gas far away. An imaginary wavenumber is from DFT's curvature along a direction that the optimiser's model gave, so its size is a lower limit. A slab's gap and edges are those of the whole thin slab at its k-points, surface states and underside included, so they aren't the material's own. Where a molecule has no bound empty level, its LUMO is a state of its box. The dipole is the whole cell's, and is positive where its positive end is on top. Lists of vibrations hold the other atoms still, and so can give a smaller imaginary one. Positions are those of the molecule and the atoms that hold it, with the vacuum along +z."}, "known_errors": ["This method's transition states missed our check against measurements: r²SCAN+rVV10 put 18 of 19, mostly of small molecules on silicon and metals, lower against the gas than experiments do, and was off by 0.38 eV on average (76% of their mean size, or 3.7 decades in a rate at 250 °C), and rev-vdW-DF2 by 0.30 eV (59%). A second check judged r²SCAN+rVV10's mean errors by pass marks that we fixed beforehand. Its measurements are mostly of small molecules, and its desorptions mostly of weakly bound ones, near 200 K. The 55 free-energy barriers to desorption from metals were 22% off, mostly too high, which passes, but is no better than guessing one value for all (rev-vdW-DF2 was 30% off, mostly too low, and misses). Without Au and Ag r²SCAN+rVV10's error is 32%, which would miss. The 31 on bare oxides and graphite were 18% off, which passes (rev-vdW-DF2 was 29% off, and misses). The 20 prefactors of desorption were 1.5 decades off, mostly too high, which only just passes, but is no better than guessing one value for all. The 16 free-energy barriers to a first reaction on metals were 26% off, mostly too low, which misses (rev-vdW-DF2 was 26% off, mostly too low, and misses). The 14 free-energy barriers to a layer's decomposition on metals were 51% off, mostly too high, which misses, and is no better than guessing one value for all (rev-vdW-DF2 was 50% off, and misses). The worst was four times too high, in a perfect layer that left its fragments no free site, and 3 more layers gave no value. The 10 chances that a precursor reacts at a collision were 4.2 decades off, too high in 8, which misses, and is no better than guessing one value for all (rev-vdW-DF2 was 4.0 decades off, too high in 8, and misses). About half of those references are our estimates from the dose that saturates a face, whereas the calculation is for its best site. The 12 chances that H₂ or CH₄ reacts at a collision with a metal were 1.6 decades off, too high in 12, which passes (rev-vdW-DF2 was 1.0 decades off, too high in 10, and passes). The 43 full layers' densities were 27% off, which misses. On metals the outcome was right for 42 of 43 molecules that react on heating, and 18 of 27 that leave whole, which misses. Another 5 of its slowest cases hadn't ended. No rate was checked for a precursor of Mo, Ru or Hf, on a native oxide, or for any precursor on a layer.", "Outside the rates, energies are electronic ones, extrapolated to no smearing, with no zero-point, thermal or entropy terms and no spin–orbit coupling. They hold for this slab and coverage, and the slab's size wasn't varied for this case.", "The layer is one small, perfect patch, and its neighbours' rearranging adds noise to every energy. A molecule beside a gap, a step or an earlier loss may go much sooner. One that has made further bonds to the face or to its neighbours, which this layer leaves out, may go much later.", "These are calculated steps on ideal slabs, and no forecast of whether or where a film grows, even where the methods agree. A rule that we built on such steps called 22 of 50 published cases of selective deposition rightly (44%), where always saying “no selectivity” gets 25.", "The Si₃N₄ slab isn't in its lowest form. The values here count from the slab as it was prepared, unless they say otherwise."], "doubts": ["This is one patch of 1.2 nm² of one glass, whose sites differ from each other and from other patches'. Its top has tetrahedra that share an edge, which may be unusually reactive.", "Some of these results are doubtful; see the notes after them."], "binding": {"value": {"quantity": "adsorption energy, which is negative where it binds. With its sign turned it's the barrier to desorption, if none lies in the way of adsorption", "eV": {"r²SCAN+rVV10": -0.09, "HSE06-D3(BJ)": -0.1, "optB88-vdW": -0.13, "rev-vdW-DF2": -0.1, "ωB97M-V": -0.12}, "agreement": "The slab's 5 methods with dispersion agree on the sign, and span 0.04 eV, about a value near zero."}, "held_by": "no bond or hydrogen bond, going by distances", "shortest_distances_Å": {"its H to the face's C": 2.8}, "states": {"the surface alone": {"bonded_neighbours_Å": {"H87": "N68 1.01", "C99": "O101 1.21, O100 1.35, C98 1.49"}, "bader_charges_e": {"H87": 0.47, "C99": 1.66}, "gap_eV": {"r²SCAN+rVV10": 3.98, "HSE06-D3(BJ)": 4.92}, "band_edges_from_the_vacuum_eV": {"r²SCAN+rVV10": {"highest_filled": -5.25, "lowest_empty": -1.26}, "HSE06-D3(BJ)": {"highest_filled": -5.88, "lowest_empty": -0.97}}, "dipole_e_Å": 0.0}, "the free molecule": {"bonded_neighbours_Å": {"H126": "H127 0.74", "H127": "H126 0.74"}, "bader_charges_e": {"H126": 0.0, "H127": 0.0}, "homo_lumo_gap_eV": {"r²SCAN+rVV10": 10.91, "HSE06-D3(BJ)": 11.49}}, "the bound molecule": {"bonded_neighbours_Å": {"H87": "N68 1.01", "C99": "O101 1.21, O100 1.35, C98 1.49", "H126": "H127 0.74", "H127": "H126 0.74"}, "bader_charges_e": {"H87": 0.47, "C99": 1.66, "H126": 0.02, "H127": -0.01, "sum over the atoms from the gas": 0.0}, "gap_eV": {"r²SCAN+rVV10": 3.98, "HSE06-D3(BJ)": 4.92}, "dipole_e_Å": 0.0}}, "vibrations": {"method": "r²SCAN+rVV10, harmonic, with imaginary wavenumbers written as negative", "moving_atoms": "H2", "zero_point_energy_less_the_reactants_eV": 0.05, "wavenumbers_per_cm": [4385, 271, 253, 208, 131, 48]}, "positions_Å": "N68 -2.82 11.17 12.86; H87 -2.42 11.03 13.78; C98 -4.85 7.11 15.90; C99 -3.62 6.99 15.06; O100 -3.80 7.53 13.84; O101 -2.58 6.47 15.40; H126 -2.85 9.94 15.91; H127 -2.36 9.41 15.74"}, "reactions": [{"sort": "the group's replacement by the co-reactant", "equation": "C₂H₃O₂* + H₂ → AcOH + H*", "reacting_bonds": {"where_the_path's_search_began": "at a Si atom bonded to three N and one O, for the first molecule that was tried", "bonds_to_form": ["H127–O108", "H126–Si71"], "bonds_to_break": ["H126–H127", "O107–Si71"]}, "outcome": "One saddle was found on the path.", "values": [{"quantity": "barrier, from the bound molecule to the highest saddle", "eV": {"r²SCAN+rVV10": 1.99, "HSE06-D3(BJ)": 2.01, "optB88-vdW": 2.05, "rev-vdW-DF2": 1.95, "ωB97M-V": 2.23}, "agreement": "The slab's 5 methods with dispersion span 0.28 eV, or 14% of r²SCAN+rVV10's value."}, {"quantity": "energy of the highest saddle, from the reactants apart", "eV": {"r²SCAN+rVV10": 1.9, "HSE06-D3(BJ)": 1.91, "optB88-vdW": 1.92, "rev-vdW-DF2": 1.85, "ωB97M-V": 2.11}, "agreement": "The slab's 5 methods with dispersion agree on the sign, and span 0.26 eV, or 14% of r²SCAN+rVV10's value."}, {"quantity": "reaction energy with all the products on the surface, from the reactants apart", "eV": {"r²SCAN+rVV10": 0.36, "HSE06-D3(BJ)": 0.23, "optB88-vdW": 0.34, "rev-vdW-DF2": 0.3, "ωB97M-V": 0.39}, "agreement": "The slab's 5 methods with dispersion agree on the sign, and span 0.16 eV, or 44% of r²SCAN+rVV10's value."}, {"quantity": "reaction energy with the by-product in the gas, from the reactants apart", "eV": {"r²SCAN+rVV10": 1.1, "HSE06-D3(BJ)": 0.94, "optB88-vdW": 1.14, "rev-vdW-DF2": 0.97, "ωB97M-V": 1.13}, "agreement": "The slab's 5 methods with dispersion agree on the sign, and span 0.20 eV, or 18% of r²SCAN+rVV10's value."}, {"quantity": "desorption energy of the by-product, which includes the surface's relaxation afterwards, with no barrier searched for", "eV": {"r²SCAN+rVV10": 0.75, "HSE06-D3(BJ)": 0.71, "optB88-vdW": 0.8, "rev-vdW-DF2": 0.67, "ωB97M-V": 0.74}, "agreement": "The slab's 5 methods with dispersion agree on the sign, and span 0.13 eV, or 17% of r²SCAN+rVV10's value."}], "states": [{"state": "the path's start", "is": "a minimum", "energy_eV": 0.17, "lengths_Å": {"H127–O108": 2.58, "H126–Si71": 2.95, "H126–H127": 0.74, "O107–Si71": 1.64}}, {"state": "the saddle", "is": "a saddle", "energy_eV": 1.9, "lengths_Å": {"H127–O108": 1.27, "H126–Si71": 1.73, "H126–H127": 0.95, "O107–Si71": 1.8}, "angles_deg": {"H126–H127–O108": 162, "H127–H126–Si71": 108, "O107–Si71–H126": 83}, "imaginary_wavenumber_per_cm": 811, "bonded_neighbours_Å": {"Si71": "H126 1.73, N70 1.77, N66 1.80, N58 1.88, O107 1.80", "O107": "C106 1.29, Si71 1.80", "O108": "C106 1.26", "H126": "H127 0.95, Si71 1.73", "H127": "H126 0.95"}, "bader_charges_e": {"Si71": 3.13, "O107": -1.38, "O108": -1.18, "H126": -0.51, "H127": 0.43}, "gap_eV": {"r²SCAN+rVV10": 3.7, "HSE06-D3(BJ)": 4.77}, "dipole_e_Å": 0.19}, {"state": "the path's end", "is": "a minimum", "energy_eV": 0.36, "lengths_Å": {"H127–O108": 1.0, "H126–Si71": 1.46, "H126–H127": 2.63, "O107–Si71": 3.38}, "bonded_neighbours_Å": {"Si71": "H126 1.46, N66 1.74, N70 1.80, N58 1.81", "O107": "C106 1.22", "O108": "H127 1.00, C106 1.33", "H126": "Si71 1.46", "H127": "O108 1.00"}, "bader_charges_e": {"Si71": 3.08, "O107": -1.26, "O108": -1.21, "H126": -0.69, "H127": 0.62}, "gap_eV": {"r²SCAN+rVV10": 4.02, "HSE06-D3(BJ)": 4.94}, "dipole_e_Å": 0.03}, {"state": "the surface after the step", "is": "a minimum", "lengths_Å": {"H126–Si71": 1.47}, "bonded_neighbours_Å": {"Si71": "H126 1.47, N66 1.75, N70 1.77, N58 1.81", "H126": "Si71 1.47"}, "bader_charges_e": {"Si71": 3.08, "H126": -0.7}, "gap_eV": {"r²SCAN+rVV10": 3.95, "HSE06-D3(BJ)": 4.89}, "band_edges_from_the_vacuum_eV": {"r²SCAN+rVV10": {"highest_filled": -5.18, "lowest_empty": -1.22}, "HSE06-D3(BJ)": {"highest_filled": -5.8, "lowest_empty": -0.91}}, "dipole_e_Å": 0.04}, {"state": "the leaving gas", "is": "a molecule of C₂H₄O₂", "lengths_Å": {"H127–O108": 0.97}, "bonded_neighbours_Å": {"O107": "C106 1.20", "O108": "H127 0.97, C106 1.36", "H127": "O108 0.97"}, "bader_charges_e": {"O107": -1.23, "O108": -1.15, "H127": 0.59}, "homo_lumo_gap_eV": {"r²SCAN+rVV10": 6.05, "HSE06-D3(BJ)": 7.22}}], "vibrations_at_its_top": {"method": "r²SCAN+rVV10, harmonic, with imaginary wavenumbers written as negative", "moving_atoms": "C2H5O2Si", "zero_point_energy_less_the_reactants_eV": 0.14, "wavenumbers_per_cm": [3159, 3104, 3033, 2047, 1655, 1582, 1461, 1450, 1438, 1346, 1293, 1111, 1061, 1034, 957, 735, 638, 605, 577, 512, 484, 426, 284, 229, 201, 145, 122, 88, 69, -786]}, "positions_Å": {"the saddle": "N58 -0.27 1.40 12.27; N66 2.15 2.65 12.50; N70 2.37 -0.05 13.35; Si71 1.27 1.34 13.36; C105 -0.45 -0.39 16.63; C106 0.51 0.42 15.85; O107 0.18 0.69 14.63; O108 1.59 0.82 16.35; H109 -0.06 -0.60 17.62; H110 -0.64 -1.31 16.07; H111 -1.40 0.15 16.68; H126 1.94 2.21 14.69; H127 1.95 1.62 15.44", "the surface after the step": "N58 -0.26 1.35 12.26; N66 2.22 2.70 12.56; N70 2.34 -0.01 13.32; Si71 1.27 1.40 13.23; H126 0.85 1.76 14.60"}}], "rates": {"about": "Rates are by transition-state theory, from each named method's energies on r²SCAN+rVV10's structures, with a value for each temperature. The spread is the range of the methods' logarithms. rev-vdW-DF2 and optB88-vdW are close kin, so their agreement shows little. Gases are ideal, with their translation, rigid rotation, symmetry number and spin. Calculated vibrations are r²SCAN+rVV10's harmonic ones, of the whole molecule and of the surface's light atoms that it engages. A small imaginary one counts as real, and any under 50 cm⁻¹ is raised to that. Every site is taken to cover 0.2 nm², to match the calculated one, to ignore its neighbours and to trap each molecule that strikes it while it's empty. Desorption follows from that by detailed balance. “At once” marks a constant over kT/h, about 10¹³ s⁻¹, where this theory fails and no spread is given. A reaction's rate is how fast an unreacted site is converted for good, if that were its only reaction. A layer's group that leaves as a molecule counts as lost only once it's in the gas. The rate includes the wait for a molecule, so it can't exceed the collisions, and methods that all reach that limit may still differ on the barrier. Tunnelling, other conformers and a weakly bound molecule's free gliding are left out, so the spread isn't the whole error. These are single steps on an ideal face, and not rates of growth.", "celsius": [150, 250, 350, 450], "gas_pressure_Pa": 10, "log10_collisions_with_a_site_per_second": [5.3, 5.2, 5.2, 5.1], "the_whole_molecule": {"vibrations": "calculated", "entropy_of_adsorption_J_per_mol_K_at_250_C_and_1_bar": -70, "desorption": {"log10_prefactor_per_second_at_250_C": 12.6, "arrhenius_activation_energy_eV_at_250_C": {"r²SCAN+rVV10": 0.0, "rev-vdW-DF2": 0.0, "optB88-vdW": 0.04, "HSE06-D3(BJ)": 0.01, "ωB97M-V": 0.02}, "log10_rate_constant_per_second": {"r²SCAN+rVV10": [12.6, 12.6, 12.6, 12.6], "rev-vdW-DF2": [12.6, 12.6, 12.6, 12.6], "optB88-vdW": [12.2, 12.3, 12.3, 12.3], "HSE06-D3(BJ)": [12.5, 12.5, 12.5, 12.5], "ωB97M-V": [12.3, 12.4, 12.4, 12.4], "spread": [0.4, 0.3, 0.3, 0.3]}}, "log10_share_of_sites_taken_if_it_did_not_react": {"r²SCAN+rVV10": [-7.3, -7.4, -7.4, -7.4], "rev-vdW-DF2": [-7.3, -7.4, -7.4, -7.4], "optB88-vdW": [-6.9, -7.1, -7.1, -7.2], "HSE06-D3(BJ)": [-7.2, -7.3, -7.4, -7.4], "ωB97M-V": [-7.1, -7.2, -7.3, -7.3], "spread": [0.4, 0.3, 0.3, 0.2]}}, "reactions": [{"equation": "C₂H₃O₂* + H₂ → AcOH + H*", "vibrations": "calculated", "over_its_transition_state_from_the_bound_molecule": {"log10_prefactor_per_second_at_250_C": 9.2, "arrhenius_activation_energy_eV_at_250_C": {"r²SCAN+rVV10": 1.98, "rev-vdW-DF2": 1.93, "optB88-vdW": 2.04, "HSE06-D3(BJ)": 2.0, "ωB97M-V": 2.22}, "log10_rate_constant_per_second": {"r²SCAN+rVV10": [-14.3, -9.8, -6.8, -4.6], "rev-vdW-DF2": [-13.8, -9.4, -6.4, -4.3], "optB88-vdW": [-15.1, -10.4, -7.3, -5.0], "HSE06-D3(BJ)": [-14.6, -10.0, -6.9, -4.7], "ωB97M-V": [-17.2, -12.1, -8.7, -6.2], "spread": [3.4, 2.7, 2.3, 1.9]}}, "log10_reverse_rate_constant_per_second": {"r²SCAN+rVV10": [-5.3, -2.1, 0.1, 1.7], "rev-vdW-DF2": [-5.5, -2.2, 0.0, 1.6], "optB88-vdW": [-5.8, -2.5, -0.2, 1.4], "HSE06-D3(BJ)": [-7.0, -3.4, -1.0, 0.7], "ωB97M-V": [-7.5, -3.8, -1.4, 0.4], "spread": [2.2, 1.7, 1.5, 1.3]}, "desorption_of_its_by_product": {"log10_prefactor_per_second_at_250_C": 16.8, "arrhenius_activation_energy_eV_at_250_C": {"r²SCAN+rVV10": 0.65, "rev-vdW-DF2": 0.57, "optB88-vdW": 0.7, "HSE06-D3(BJ)": 0.61, "ωB97M-V": 0.64}, "log10_rate_constant_per_second": {"r²SCAN+rVV10": [9.0, 10.5, 11.5, 12.2], "rev-vdW-DF2": [9.9, 11.2, 12.1, 12.7], "optB88-vdW": [8.4, 10.0, 11.1, 11.8], "HSE06-D3(BJ)": [9.4, 10.8, 11.8, 12.4], "ωB97M-V": [9.1, 10.6, 11.6, 12.2], "spread": [1.5, 1.2, 1.0, 0.9]}}, "log10_chance_that_a_colliding_molecule_reacts_before_it_leaves": {"r²SCAN+rVV10": [-26.9, -22.4, -19.4, -17.2], "rev-vdW-DF2": [-26.4, -22.0, -19.0, -16.8], "optB88-vdW": [-27.2, -22.7, -19.6, -17.3], "HSE06-D3(BJ)": [-27.1, -22.6, -19.5, -17.3], "ωB97M-V": [-29.5, -24.5, -21.1, -18.7], "spread": [3.1, 2.5, 2.1, 1.9]}, "log10_rate_per_site_per_second": {"r²SCAN+rVV10": [-21.7, -17.2, -14.2, -12.0], "rev-vdW-DF2": [-21.1, -16.8, -13.8, -11.7], "optB88-vdW": [-22.0, -17.5, -14.4, -12.2], "HSE06-D3(BJ)": [-21.8, -17.4, -14.3, -12.1], "ωB97M-V": [-24.3, -19.3, -16.0, -13.5], "spread": [3.2, 2.5, 2.2, 1.8]}}]}, "notes_on_the_results": {"doubts": ["The layer is crowded, in that its weakest molecule gains 0.3 eV less than a lone one in r²SCAN+rVV10. Any one molecule's loss can relieve that, so a fast loss may only thin the layer."]}, "run_times": ["r²SCAN+rVV10 relaxation, with the learned potential PET-MAD choosing the steps, 5 runs (119 to 127 atoms): 73 to 152 s each on 16 vCPUs (AMD EPYC).", "r²SCAN+rVV10 single point, with a search for lower electronic states, 8 runs (119 to 127 atoms): 51 to 79 s each on 16 vCPUs (AMD EPYC, Intel Xeon).", "r²SCAN+rVV10 relaxation of a molecule in the DFT code, with the learned potential PET-MAD choosing the steps, 2 runs (2 to 8 atoms): 13 to 28 s each on 8 vCPUs (AMD EPYC).", "r²SCAN+rVV10 single point of a molecule in the DFT code, with a search for lower electronic states, 2 runs (2 to 8 atoms): 18 to 28 s each on 8 vCPUs (AMD EPYC).", "search for the step's paths with the learned potential PET-MAD and D3(BJ) (127 atoms): 2,447 s on 32 vCPUs (AMD EPYC).", "r²SCAN+rVV10 search for saddles and their ends in the DFT code, with the learned potential PET-MAD choosing the steps (127 atoms): 712 s on 16 vCPUs (AMD EPYC).", "anneals by molecular dynamics, and relaxations with a learned potential, and not DFT (119 atoms): 54 s on one shared H100.", "rev-vdW-DF2 single point of a molecule in the DFT code, with a search for lower electronic states, 2 runs (2 to 8 atoms): 10 to 20 s each on 8 vCPUs (AMD EPYC).", "optB88-vdW single point of a molecule in the DFT code, with a search for lower electronic states, 2 runs (2 to 8 atoms): 10 to 19 s each on 8 vCPUs (AMD EPYC).", "HSE06-D3(BJ) single point of a molecule in the DFT code, with a search for lower electronic states, 2 runs (2 to 8 atoms): 9 to 18 s each on 8 vCPUs (AMD EPYC).", "ωB97M-V single point of a molecule in the DFT code, with a search for lower electronic states, 2 runs (2 to 8 atoms): 25 to 54 s each on 8 vCPUs (AMD EPYC).", "rev-vdW-DF2 single point, with a search for lower electronic states (125 atoms): 62 s on 16 vCPUs (AMD EPYC).", "optB88-vdW single point, with a search for lower electronic states (125 atoms): 41 s on 16 vCPUs (AMD EPYC).", "HSE06-D3(BJ) single point, with a search for lower electronic states (125 atoms): 17 s on one H200.", "ωB97M-V single point, with a search for lower electronic states (125 atoms): 27 s on one H200.", "rev-vdW-DF2 single points on 4 structures in the DFT code, with a search for lower electronic states (127 atoms): 199 s on 16 vCPUs (AMD EPYC).", "optB88-vdW single points on 4 structures in the DFT code, with a search for lower electronic states (127 atoms): 176 s on 16 vCPUs (AMD EPYC).", "HSE06-D3(BJ) single points on 4 structures in the DFT code, with a search for lower electronic states (127 atoms): 63 s on one H200.", "ωB97M-V single points on 4 structures in the DFT code, with a search for lower electronic states (127 atoms): 88 s on one H200.", "r²SCAN+rVV10 force constants by finite differences in the DFT code, 6 runs (119 to 127 atoms): 121 to 690 s each on 16 vCPUs (AMD EPYC, Intel Xeon).", "r²SCAN+rVV10 force constants by finite differences in the DFT code, 2 runs (2 to 8 atoms): 25 to 208 s each on 8 vCPUs (AMD EPYC)."]}